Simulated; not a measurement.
{"formula": "CsRb2Ca2F7", "space_group": "I4/mmm", "property": "Bader charges", "method": {"name": "r²SCAN, with Bader's analysis of the density", "program": "our DFT code", "known_error": "In our tests on over 100 crystals, our DFT code's and VASP's mean charges of an element differed by 0.01 e in the median, and by about 0.3 e at most, in perchlorates, where our DFT code's match a calculation with all the electrons."}, "notes": ["A Bader charge is not an oxidation state: in a salt it's usually smaller, and in an alloy it also counts how the atoms share the space.", "Our own script averages the atoms' charges, and gives any maximum of the density on a bond between two like atoms of a non-metal or metalloid to those atoms.", "The remaining notes are on the crystal's structure and ground state.", "The gap of a halide in r²SCAN is typically 25 to 35% too narrow, by our tests."], "structure": {"cell": {"a": 4.469, "c": 23.048}, "sites": [["Cs", "2a", 0, 0, 0], ["Rb", "4e", 0, 0, 0.1869], ["Ca", "4e", 0, 0, 0.4009], ["F", "2b", 0, 0, 0.5], ["F", "4e", 0, 0, 0.3047], ["F", "8g", 0, 0.5, 0.0992]], "relaxed_in": "r²SCAN", "starting_structure": "a calculated one from the Alexandria database"}, "values": {"mean_charges_e": {"Cs": 0.9, "Rb": 0.9, "Ca": 1.66, "F": -0.86}, "mean_basin_volumes_Å3": {"Cs": 32.3, "Rb": 27.0, "Ca": 11.3, "F": 16.9}}, "ground_state": {"method": "r²SCAN", "program": "our DFT code", "energy_above_hull_meV_per_atom": 4, "magnetic_order": "none"}, "run_times": {"this_property": ["Our DFT code, r²SCAN single point with Bader charges (12 atoms, 243 k-points): 19 s on 4 vCPUs (Intel Xeon)."]}}